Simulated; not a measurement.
{"series": "A film of tetragonal (P4mm) PbTiO₃ (001), 17 cation planes thick, ending in TiO₂, at −3% strain, between two like electrodes", "what_changes": "both electrodes", "about": "These values are gathered from the members' own records, and the series may have further members that aren't given here. A pair of members is compared in the methods that have both. The methods disagree on it if two put it in opposite orders, each by more than any stated margin, and it's otherwise too close to tell if one is within that margin. Signs are counted likewise. A percentage is null where the mean size is within the margin. Agreement between methods doesn't show that they're right.", "quantities": [{"quantity": "the electron barrier at the top electrode, with the polarisation pointing towards it, with HSE06's band edges, in eV", "methods_and_checks": ["Each is a shorted, periodic stack at 0 K, relaxed in r²SCAN+rVV10 in VASP from one domain, with interfaces that the learned potential PET-MAD proposed. The other methods are single points on that structure. The electrodes are strained onto the film, by amounts and in cells that can differ between members. An alloy is one ordered arrangement. A stack with an electrode of pure Fe, Co or Ni has collinear spin, and any other has no spin, even if it's magnetic. A barrier is the distance from the Fermi level to the film's band edge, extrapolated to its outermost cations along the straight line of the electrostatic potential at its middle's atoms, whose slope is the field. In a polar (001) fluorite that line is fitted with a tail from each face, which falls to 31% a plane, so its field is the one that the middle would have without the faces' distortions. The values with HSE06's edges are r²SCAN+rVV10's, moved by HSE06's shift of the edge in the film's bulk, so for one bulk their changes are r²SCAN+rVV10's own. These ideal interfaces miss our marks against measured ones, which are rough, oxidised and full of defects. Our 52 barriers with HSE06's edges are a mean of 0.6 eV (28%) off, counting three that we couldn't calculate as wholly wrong, and their changes between electrodes 0.47 eV (94%), with 71% of signs right. In GaN the Fermi level always came out too near the valence band, by up to 1.2 eV. In our own tests, HSE06 in the whole stack differed from its edges alone by a mean of 0.15 eV, and by up to 0.7 (25%). An electrode twice as thick moved two stacks' barriers by up to 0.07 eV (3%), and Quantum ESPRESSO matched VASP's PBEsol barriers to a mean of 0.01 eV (under 1%). Faces of nearly the same energy can have very different barriers, and the search can miss a lower one. Between HfO₂, Hf₀.₅Zr₀.₅O₂ and ZrO₂ on one electrode, beyond the usual shift between those films, 30% of the barriers differed by over 0.25 eV (14% of their mean), and the worst by 2.5 eV, which can reverse the change on switching. So such a difference may come from the face that was found, and not from the film or electrode."], "members": [{"member": "Pt(001)", "note": "Its cell has 14 Å², with an electrode strained by up to 4%. It has doubts on the k-mesh.", "HSE06's edges on r²SCAN+rVV10's line-up": 2.17}, {"member": "SrO-ended SrRuO₃(001)", "note": "Its cell has 14 Å², with an electrode strained by up to 4%. It has doubts on the k-mesh. "}]}, {"quantity": "the electron barrier at the top electrode, with the polarisation pointing towards it, in eV", "methods_and_checks": ["Each is a shorted, periodic stack at 0 K, relaxed in r²SCAN+rVV10 in VASP from one domain, with interfaces that the learned potential PET-MAD proposed. The other methods are single points on that structure. The electrodes are strained onto the film, by amounts and in cells that can differ between members. An alloy is one ordered arrangement. A stack with an electrode of pure Fe, Co or Ni has collinear spin, and any other has no spin, even if it's magnetic. A barrier is the distance from the Fermi level to the film's band edge, extrapolated to its outermost cations along the straight line of the electrostatic potential at its middle's atoms, whose slope is the field. In a polar (001) fluorite that line is fitted with a tail from each face, which falls to 31% a plane, so its field is the one that the middle would have without the faces' distortions. These ideal interfaces miss our marks against measured ones, which are rough, oxidised and full of defects. Our 52 barriers with HSE06's edges are a mean of 0.6 eV (28%) off, counting three that we couldn't calculate as wholly wrong, and their changes between electrodes 0.47 eV (94%), with 71% of signs right. In GaN the Fermi level always came out too near the valence band, by up to 1.2 eV. In our own tests, HSE06 in the whole stack differed from its edges alone by a mean of 0.15 eV, and by up to 0.7 (25%). An electrode twice as thick moved two stacks' barriers by up to 0.07 eV (3%), and Quantum ESPRESSO matched VASP's PBEsol barriers to a mean of 0.01 eV (under 1%). Faces of nearly the same energy can have very different barriers, and the search can miss a lower one. Between HfO₂, Hf₀.₅Zr₀.₅O₂ and ZrO₂ on one electrode, beyond the usual shift between those films, 30% of the barriers differed by over 0.25 eV (14% of their mean), and the worst by 2.5 eV, which can reverse the change on switching. So such a difference may come from the face that was found, and not from the film or electrode."], "members": [{"member": "Pt(001)", "note": "Its cell has 14 Å², with an electrode strained by up to 4%. It has doubts on the k-mesh.", "r²SCAN+rVV10": 1.61, "PBEsol": 1.36, "LDA": 1.31, "RPBE": 1.4, "TASK": 1.81}, {"member": "SrO-ended SrRuO₃(001)", "note": "Its cell has 14 Å², with an electrode strained by up to 4%. It has doubts on the k-mesh. ", "r²SCAN+rVV10": -0.55, "PBEsol": -0.53, "LDA": -0.53, "RPBE": -0.53, "TASK": -0.56}], "agreement": {"margin": 0.05, "all methods": {"on_each_member's_sign": {"agree": 2, "disagree": 0}, "on_each_pair's_order": {"disagree": 0}}, "PBEsol against r²SCAN+rVV10": {"on_each_member's_sign": {"agree": 2, "disagree": 0}, "on_each_pair's_order": {"disagree": 0}, "mean_difference": -0.115, "mean_absolute_difference_as_percent_of_the_mean_size": 12.5, "mean_absolute_difference_in_changes_between_members_as_percent_of_their_mean_size": 12.5}, "LDA against r²SCAN+rVV10": {"on_each_member's_sign": {"agree": 2, "disagree": 0}, "on_each_pair's_order": {"disagree": 0}, "mean_absolute_difference_as_percent_of_the_mean_size": 14.8, "mean_absolute_difference_in_changes_between_members_as_percent_of_their_mean_size": 14.8}, "RPBE against r²SCAN+rVV10": {"on_each_member's_sign": {"agree": 2, "disagree": 0}, "on_each_pair's_order": {"disagree": 0}, "mean_difference": -0.095, "mean_absolute_difference_as_percent_of_the_mean_size": 10.6, "mean_absolute_difference_in_changes_between_members_as_percent_of_their_mean_size": 10.6}, "TASK against r²SCAN+rVV10": {"on_each_member's_sign": {"agree": 2, "disagree": 0}, "on_each_pair's_order": {"disagree": 0}, "mean_difference": 0.095, "mean_absolute_difference_as_percent_of_the_mean_size": 9.7, "mean_absolute_difference_in_changes_between_members_as_percent_of_their_mean_size": 9.7}}}, {"quantity": "the electron barrier at the top electrode, with the polarisation pointing away from it, with HSE06's band edges, in eV", "methods_and_checks": ["Each is a shorted, periodic stack at 0 K, relaxed in r²SCAN+rVV10 in VASP from one domain, with interfaces that the learned potential PET-MAD proposed. The other methods are single points on that structure. The electrodes are strained onto the film, by amounts and in cells that can differ between members. An alloy is one ordered arrangement. A stack with an electrode of pure Fe, Co or Ni has collinear spin, and any other has no spin, even if it's magnetic. A barrier is the distance from the Fermi level to the film's band edge, extrapolated to its outermost cations along the straight line of the electrostatic potential at its middle's atoms, whose slope is the field. In a polar (001) fluorite that line is fitted with a tail from each face, which falls to 31% a plane, so its field is the one that the middle would have without the faces' distortions. The values with HSE06's edges are r²SCAN+rVV10's, moved by HSE06's shift of the edge in the film's bulk, so for one bulk their changes are r²SCAN+rVV10's own. These ideal interfaces miss our marks against measured ones, which are rough, oxidised and full of defects. Our 52 barriers with HSE06's edges are a mean of 0.6 eV (28%) off, counting three that we couldn't calculate as wholly wrong, and their changes between electrodes 0.47 eV (94%), with 71% of signs right. In GaN the Fermi level always came out too near the valence band, by up to 1.2 eV. In our own tests, HSE06 in the whole stack differed from its edges alone by a mean of 0.15 eV, and by up to 0.7 (25%). An electrode twice as thick moved two stacks' barriers by up to 0.07 eV (3%), and Quantum ESPRESSO matched VASP's PBEsol barriers to a mean of 0.01 eV (under 1%). Faces of nearly the same energy can have very different barriers, and the search can miss a lower one. Between HfO₂, Hf₀.₅Zr₀.₅O₂ and ZrO₂ on one electrode, beyond the usual shift between those films, 30% of the barriers differed by over 0.25 eV (14% of their mean), and the worst by 2.5 eV, which can reverse the change on switching. So such a difference may come from the face that was found, and not from the film or electrode."], "members": [{"member": "Pt(001)", "note": "Its cell has 14 Å², with an electrode strained by up to 4%. It has doubts on the k-mesh.", "HSE06's edges on r²SCAN+rVV10's line-up": 1.97}, {"member": "SrO-ended SrRuO₃(001)", "note": "Its cell has 14 Å², with an electrode strained by up to 4%. It has doubts on the k-mesh. "}]}, {"quantity": "the electron barrier at the top electrode, with the polarisation pointing away from it, in eV", "methods_and_checks": ["Each is a shorted, periodic stack at 0 K, relaxed in r²SCAN+rVV10 in VASP from one domain, with interfaces that the learned potential PET-MAD proposed. The other methods are single points on that structure. The electrodes are strained onto the film, by amounts and in cells that can differ between members. An alloy is one ordered arrangement. A stack with an electrode of pure Fe, Co or Ni has collinear spin, and any other has no spin, even if it's magnetic. A barrier is the distance from the Fermi level to the film's band edge, extrapolated to its outermost cations along the straight line of the electrostatic potential at its middle's atoms, whose slope is the field. In a polar (001) fluorite that line is fitted with a tail from each face, which falls to 31% a plane, so its field is the one that the middle would have without the faces' distortions. These ideal interfaces miss our marks against measured ones, which are rough, oxidised and full of defects. Our 52 barriers with HSE06's edges are a mean of 0.6 eV (28%) off, counting three that we couldn't calculate as wholly wrong, and their changes between electrodes 0.47 eV (94%), with 71% of signs right. In GaN the Fermi level always came out too near the valence band, by up to 1.2 eV. In our own tests, HSE06 in the whole stack differed from its edges alone by a mean of 0.15 eV, and by up to 0.7 (25%). An electrode twice as thick moved two stacks' barriers by up to 0.07 eV (3%), and Quantum ESPRESSO matched VASP's PBEsol barriers to a mean of 0.01 eV (under 1%). Faces of nearly the same energy can have very different barriers, and the search can miss a lower one. Between HfO₂, Hf₀.₅Zr₀.₅O₂ and ZrO₂ on one electrode, beyond the usual shift between those films, 30% of the barriers differed by over 0.25 eV (14% of their mean), and the worst by 2.5 eV, which can reverse the change on switching. So such a difference may come from the face that was found, and not from the film or electrode."], "members": [{"member": "Pt(001)", "note": "Its cell has 14 Å², with an electrode strained by up to 4%. It has doubts on the k-mesh.", "r²SCAN+rVV10": 1.41, "PBEsol": 1.13, "LDA": 1.07, "RPBE": 1.19, "TASK": 1.69}, {"member": "SrO-ended SrRuO₃(001)", "note": "Its cell has 14 Å², with an electrode strained by up to 4%. It has doubts on the k-mesh. ", "r²SCAN+rVV10": 2.22, "PBEsol": 1.77, "LDA": 1.72, "RPBE": 1.86, "TASK": 2.55}], "agreement": {"margin": 0.05, "all methods": {"on_each_member's_sign": {"agree": 2, "disagree": 0}, "on_each_pair's_order": {"disagree": 0}}, "PBEsol against r²SCAN+rVV10": {"on_each_member's_sign": {"agree": 2, "disagree": 0}, "on_each_pair's_order": {"disagree": 0}, "mean_difference": -0.365, "mean_absolute_difference_as_percent_of_the_mean_size": 20.1, "mean_absolute_difference_in_changes_between_members_as_percent_of_their_mean_size": 21.0}, "LDA against r²SCAN+rVV10": {"on_each_member's_sign": {"agree": 2, "disagree": 0}, "on_each_pair's_order": {"disagree": 0}, "mean_difference": -0.42, "mean_absolute_difference_as_percent_of_the_mean_size": 23.1, "mean_absolute_difference_in_changes_between_members_as_percent_of_their_mean_size": 19.8}, "RPBE against r²SCAN+rVV10": {"on_each_member's_sign": {"agree": 2, "disagree": 0}, "on_each_pair's_order": {"disagree": 0}, "mean_difference": -0.29, "mean_absolute_difference_as_percent_of_the_mean_size": 16.0, "mean_absolute_difference_in_changes_between_members_as_percent_of_their_mean_size": 17.3}, "TASK against r²SCAN+rVV10": {"on_each_member's_sign": {"agree": 2, "disagree": 0}, "on_each_pair's_order": {"disagree": 0}, "mean_difference": 0.305, "mean_absolute_difference_as_percent_of_the_mean_size": 16.8, "mean_absolute_difference_in_changes_between_members_as_percent_of_their_mean_size": 6.2}}}, {"quantity": "the upward polarisation in the film's middle, as a share of the bulk's at the same strain, after relaxing from the upward state", "methods_and_checks": ["Each is a shorted, periodic stack at 0 K, relaxed in r²SCAN+rVV10 in VASP from one domain, with interfaces that the learned potential PET-MAD proposed. The other methods are single points on that structure. The electrodes are strained onto the film, by amounts and in cells that can differ between members. An alloy is one ordered arrangement. A stack with an electrode of pure Fe, Co or Ni has collinear spin, and any other has no spin, even if it's magnetic. The barriers' changes on switching also miss our mark. Eight are a mean of 0.7 eV (130%) from measured ones, which is worse than guessing no change. SrRuO₃'s screening length on BaTiO₃ is 2.1 and 3.4 times two measured ones. An electrode twice as thick moved two stacks' changes by 0.05 eV (14 and 10%). Faces of nearly the same energy can have very different barriers, and the search can miss a lower one. Between HfO₂, Hf₀.₅Zr₀.₅O₂ and ZrO₂ on one electrode, beyond the usual shift between those films, 30% of the barriers differed by over 0.25 eV (14% of their mean), and the worst by 2.5 eV, which can reverse the change on switching. So such a difference may come from the face that was found, and not from the film or electrode."], "members": [{"member": "Pt(001)", "note": "Its cell has 14 Å², with an electrode strained by up to 4%. It has doubts on the k-mesh.", "r²SCAN+rVV10": 1.02}, {"member": "SrO-ended SrRuO₃(001)", "note": "Its cell has 14 Å², with an electrode strained by up to 4%. It has doubts on the k-mesh. ", "r²SCAN+rVV10": 0.78}]}, {"quantity": "the top electrode's electron barrier with the polarisation pointing away from it, less that with it pointing towards it, in eV", "methods_and_checks": ["Each is a shorted, periodic stack at 0 K, relaxed in r²SCAN+rVV10 in VASP from one domain, with interfaces that the learned potential PET-MAD proposed. The other methods are single points on that structure. The electrodes are strained onto the film, by amounts and in cells that can differ between members. An alloy is one ordered arrangement. A stack with an electrode of pure Fe, Co or Ni has collinear spin, and any other has no spin, even if it's magnetic. A barrier is the distance from the Fermi level to the film's band edge, extrapolated to its outermost cations along the straight line of the electrostatic potential at its middle's atoms, whose slope is the field. In a polar (001) fluorite that line is fitted with a tail from each face, which falls to 31% a plane, so its field is the one that the middle would have without the faces' distortions. A cubic electrode on a perovskite starts from one registry in both polarities, and otherwise each polarity has its own lowest interfaces. A change in their bonding can outweigh the imperfect screening, and reverse the sign. The barriers' changes on switching also miss our mark. Eight are a mean of 0.7 eV (130%) from measured ones, which is worse than guessing no change. SrRuO₃'s screening length on BaTiO₃ is 2.1 and 3.4 times two measured ones. An electrode twice as thick moved two stacks' changes by 0.05 eV (14 and 10%). Faces of nearly the same energy can have very different barriers, and the search can miss a lower one. Between HfO₂, Hf₀.₅Zr₀.₅O₂ and ZrO₂ on one electrode, beyond the usual shift between those films, 30% of the barriers differed by over 0.25 eV (14% of their mean), and the worst by 2.5 eV, which can reverse the change on switching. So such a difference may come from the face that was found, and not from the film or electrode."]}, {"quantity": "the top electrode's effective screening length, in Å", "methods_and_checks": ["Each is a shorted, periodic stack at 0 K, relaxed in r²SCAN+rVV10 in VASP from one domain, with interfaces that the learned potential PET-MAD proposed. The other methods are single points on that structure. The electrodes are strained onto the film, by amounts and in cells that can differ between members. An alloy is one ordered arrangement. A stack with an electrode of pure Fe, Co or Ni has collinear spin, and any other has no spin, even if it's magnetic. A barrier is the distance from the Fermi level to the film's band edge, extrapolated to its outermost cations along the straight line of the electrostatic potential at its middle's atoms, whose slope is the field. In a polar (001) fluorite that line is fitted with a tail from each face, which falls to 31% a plane, so its field is the one that the middle would have without the faces' distortions. The effective screening length is ε₀ times the barrier's change on switching, over the displacement field's. A cubic electrode on a perovskite starts from one registry in both polarities, and otherwise each polarity has its own lowest interfaces. A change in their bonding can outweigh the imperfect screening, and reverse the sign. The barriers' changes on switching also miss our mark. Eight are a mean of 0.7 eV (130%) from measured ones, which is worse than guessing no change. SrRuO₃'s screening length on BaTiO₃ is 2.1 and 3.4 times two measured ones. An electrode twice as thick moved two stacks' changes by 0.05 eV (14 and 10%). Faces of nearly the same energy can have very different barriers, and the search can miss a lower one. Between HfO₂, Hf₀.₅Zr₀.₅O₂ and ZrO₂ on one electrode, beyond the usual shift between those films, 30% of the barriers differed by over 0.25 eV (14% of their mean), and the worst by 2.5 eV, which can reverse the change on switching. So such a difference may come from the face that was found, and not from the film or electrode."]}, {"quantity": "the field along the polarisation, in MV/cm", "methods_and_checks": ["Each is a shorted, periodic stack at 0 K, relaxed in r²SCAN+rVV10 in VASP from one domain, with interfaces that the learned potential PET-MAD proposed. The other methods are single points on that structure. The electrodes are strained onto the film, by amounts and in cells that can differ between members. An alloy is one ordered arrangement. A stack with an electrode of pure Fe, Co or Ni has collinear spin, and any other has no spin, even if it's magnetic. A barrier is the distance from the Fermi level to the film's band edge, extrapolated to its outermost cations along the straight line of the electrostatic potential at its middle's atoms, whose slope is the field. In a polar (001) fluorite that line is fitted with a tail from each face, which falls to 31% a plane, so its field is the one that the middle would have without the faces' distortions. A cubic electrode on a perovskite starts from one registry in both polarities, and otherwise each polarity has its own lowest interfaces. A change in their bonding can outweigh the imperfect screening, and reverse the sign. The barriers' changes on switching also miss our mark. Eight are a mean of 0.7 eV (130%) from measured ones, which is worse than guessing no change. SrRuO₃'s screening length on BaTiO₃ is 2.1 and 3.4 times two measured ones. An electrode twice as thick moved two stacks' changes by 0.05 eV (14 and 10%). Faces of nearly the same energy can have very different barriers, and the search can miss a lower one. Between HfO₂, Hf₀.₅Zr₀.₅O₂ and ZrO₂ on one electrode, beyond the usual shift between those films, 30% of the barriers differed by over 0.25 eV (14% of their mean), and the worst by 2.5 eV, which can reverse the change on switching. So such a difference may come from the face that was found, and not from the film or electrode."]}]}